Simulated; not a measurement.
{"fragment": "Al(CH3)", "formula": "AlCH3", "covered_by": "Al(CH3)*, 6 in the cell, or 5.9 a nm²", "face": "RhAl(110)", "about": "Part of a network of reactions for the thermal atomic layer deposition of RhAl on itself. The slab was cut from the crystal at rev-vdW-DF2's lattice (a = 2.990 Å), and is 6.4 Å thick, with its lowest 50% of atoms held and Al and Rh outermost. In rev-vdW-DF2 it had the lowest surface energy of 8 endings of 5 low-index faces that aren't polar, each in its smallest cell, at chemical potentials midway between those of the film's equilibria with its two neighbouring solids. In rev-vdW-DF2's tests of this slab with Cl, CO and an adatom, a finer k-mesh than the energies' moved an energy of adsorption by up to 0.04 eV (2.3%), a wider cell (where the site was the same) by 0.009 eV (0.5%), and more held layers by 0.06 eV (3.7%), where the percentages are of those energies' mean size.", "method": "Plane-wave PAW DFT in our DFT code. rev-vdW-DF2 made the structures and vibrations, from starts that learned potentials proposed, and r²SCAN+rVV10, optB88-vdW and RPBE are single points on those structures. optB88-vdW is close kin to rev-vdW-DF2, so their agreement shows little. RPBE has no dispersion, so it binds large fragments too weakly, to the slab and to each other. A star marks what is adsorbed. Energies are electronic, with no zero-point energy unless they say so. PET-MAD ran with D3 dispersion. The slab is Al32Rh32, with its lowest 32 atoms held, in a cell of 1.01 nm² by 25 Å, with a dipole correction. Its k-mesh is 2×2 shifted for structures and 3×3 for energies, which are extrapolated from a Gaussian smearing of 0.2 eV. Each energy had a search for lower electronic states. rev-vdW-DF2's also tested for a magnet, and the other methods have spin only where it found one. In a bond or a structure the slab's atoms are marked (s) and the layer's (l), and z is from the slab's highest atom under the layer alone. Atoms count as bonded within 1.22 times the sum of their covalent radii plus 0.1 Å, and hollows of different stacking aren't told apart. Wavenumbers are with the slab held still, so by the reduced mass the stretch of a bond to one of its atoms is too low, by up to about half where that atom is much the lighter. The layer is held still too, so the stretch of a heavy atom's bond to one of its light atoms can be several times too low. The layer's copies are spectators, and whatever the equation names is added to them. Every structure has that same count, which stay whole on the slab but are arranged anew, and its energy is taken against the layer alone, as its own search arranged it, which needn't be the lowest way. What is added can squeeze the spectators into the rest of a small cell, which can cost more than on a wide face at this coverage. Only a metal atom that is added, bare or in a complex, may bond to spectators, and not if one of its ligands is their like. Any other bond to one counts as another species, and so as another step. Whether such a layer would form, or last at a process's temperature, isn't tested here.", "the_layer_alone_in_rev-vdW-DF2": {"copies_by_their_bonds": {"Al to 2 Al and 2 Rh": 6}}, "known_errors": ["Against 9 binding energies of H, O and small molecules on Ru, Rh and Ir, derived from measurements, the mean absolute error was 0.33 eV (29% of the mean size) in rev-vdW-DF2, 0.49 (43%) in r²SCAN+rVV10, 0.33 (29%) in optB88-vdW and 0.29 (25%) in RPBE. In rev-vdW-DF2, all of them were too strong. RPBE's error is mostly that of NH₃ and two alkanes, which it binds too weakly or not at all. In rev-vdW-DF2, 7 differences between them of over 0.2 eV (0.61 on average) were 25% off, and 100% had the right sign. So rev-vdW-DF2 missed our pass mark (0.2 eV and 25%, with differences under 50% off and 85% right in sign). Trends between faces are barely tested. No measured case had a halogen, a precursor or a large ligand, or was on Mo or a compound.", "In all 26 whole reactions that were checked against tabulated enthalpies (of metal halides, carbonyls and RuO₄), all four methods put the way from the gaseous precursor to the film too far uphill, by a mean 1.6 to 1.9 eV a molecule (47% to 57% of the mean size). Their spread doesn't show this error, and how it's shared among the steps is unknown.", "That check is of clean faces. Among spectators only two values were checked, water's binding among O on Ru and CO's barrier to burning among O on Rh (with 0.44 of a layer, against the measured 0.5), and the mean absolute error was 0.18 eV (20% of the mean size) in rev-vdW-DF2, 0.33 (37%) in r²SCAN+rVV10, 0.18 (21%) in optB88-vdW and 0.27 (30%) in RPBE. These are too few for a pass.", "A lower arrangement may exist. A fragment that is no step's reactant has seldom had such a start.", "Of 161 random states and tops on covered faces, a search twice as long from another seed found one lower by over 0.1 eV for 29 (18%), by 1.12 eV at most, and only a higher one for 25. It found one for 1 of the 2 that had none.", "In 14 random cases with no spin in the narrower cells, VASP's r²SCAN+rVV10 gave the saddles' heights over their two ends within 0.008 eV of this program's on average (1.0% of their mean size), and 0.04 eV at worst."], "search": "The learned potential PET-MAD relaxed 64 starts, and then 32 changes to the lowest. Some were set aside, as it broke up (1 start). Another learned potential relaxed the lowest again. DFT relaxed 3 of the proposed structures.", "reaction": "Al(solid) + CH4(g) → Al(CH3)* + 0.5 H2(g)", "its_energy_eV": {"covered": {"rev-vdW-DF2": -0.01, "r²SCAN+rVV10": -0.16, "optB88-vdW": -0.08, "RPBE": 0.78, "range": "0.94 eV, 365% of their mean size (0.15 eV without RPBE)", "signs": "differ, but only by RPBE's"}, "clean": {"rev-vdW-DF2": -0.95, "r²SCAN+rVV10": -1.01, "optB88-vdW": -1.03, "RPBE": -0.64}}, "rise_from_the_clean_face_eV": {"rev-vdW-DF2": 0.94, "r²SCAN+rVV10": 0.86, "optB88-vdW": 0.95, "RPBE": 1.42, "range": "0.56 eV, 54% of their mean size (0.09 eV without RPBE)", "signs": "agree"}, "in_rev-vdW-DF2": {"bonded": "Al to 2 Al and 2 Rh; Al to a spectator's Al (×2)", "bonded_on_the_clean_face": "Al to 2 Al and 2 Rh", "bonds_to_the_slab_Å": {"Al1–Rh(s)": [2.44, 2.44], "Al1–Al(s)": [2.81, 3.11]}, "own_bonds_Å": {"Al1–C2": 1.98, "C2–H3": 1.1, "C2–H4": 1.1, "C2–H5": 1.1}, "bader_charge_e": 1.07, "bader_charges_e": {"Al1": 1.8, "C2": -0.72, "H3": -0.01, "H4": 0.01, "H5": -0.01}, "work_function_eV": {"the_layer_alone": 3.98, "with_it": 3.89}, "wavenumbers_cm-1": "113 162 166 200 240 252 590 615 639 1171 1391 1392 2932 3002 3006", "to_the_nearest_spectators_Å": ["Al1–Al(l) 3.02", "Al1–Al(l) 3.02", "H5–H(l) 2.62", "H3–H(l) 2.65"], "structure_Å": "Al1 0.00 0.00 1.88; C2 0.50 -0.37 3.76; H3 0.43 -1.45 3.98; H4 -0.15 0.15 4.48; H5 1.53 -0.06 3.96; Al(s) 1.55 -1.09 -0.19; Al(s) -1.98 1.41 -0.06; Rh(s) 0.66 1.36 -0.04; Rh(s) -1.06 -1.07 -0.05; Al(l) -2.11 -2.17 1.87; Al(l) 1.35 2.70 1.88; H(l) 3.99 0.82 4.15; H(l) 0.46 -4.10 4.11"}, "run_times": ["a search for a fragment's layers with the learned potential PET-MAD (124 atoms): 4,062 s on 16 vCPUs (AMD EPYC).", "anneals by molecular dynamics, and relaxations with a learned potential, and not DFT, 2 runs (94 to 99 atoms): 53 to 92 s each on one shared H100.", "relaxations with a learned potential, and not DFT, 3 runs (94 to 99 atoms): 1 to 2 s each on one shared H100.", "rev-vdW-DF2 relaxation of a slab in our DFT code, 12 runs (94 to 99 atoms): 62 to 203 s each on 16 vCPUs (AMD EPYC).", "rev-vdW-DF2 single point on a slab in our DFT code, with a search for lower electronic states, 4 runs (94 to 99 atoms): 23 to 240 s each on 16 vCPUs (AMD EPYC).", "a search for a fragment's poses with the learned potential PET-MAD (69 atoms): 145 s on 16 vCPUs (AMD EPYC).", "a search for a fragment's poses among spectators with the learned potential PET-MAD (99 atoms): 337 s on 16 vCPUs (AMD EPYC).", "r²SCAN+rVV10 single point on a slab in our DFT code, with a search for lower electronic states, 2 runs (94 to 99 atoms): 115 to 149 s each on 16 vCPUs (AMD EPYC).", "optB88-vdW single point on a slab in our DFT code, with a search for lower electronic states, 2 runs (94 to 99 atoms): 48 to 59 s each on 16 vCPUs (AMD EPYC).", "RPBE single point on a slab in our DFT code, with a search for lower electronic states, 2 runs (94 to 99 atoms): 33 to 44 s each on 16 vCPUs (AMD EPYC).", "rev-vdW-DF2 force constants of an adsorbate by finite differences in our DFT code (99 atoms): 902 s on 16 vCPUs (Intel Xeon)."]}